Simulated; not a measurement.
{"formula": "ScTiFe4", "space_group": "F-43m", "property": "surface energy and work function", "of": {"face": "(1 1 0)", "terminations": ["half a plane of Fe, with ScTiFe2 at 1.23 Å beneath it as cut", "half a plane of Fe, with ScTiFe2 at 1.23 Å beneath it as cut"]}, "method": {"name": "r²SCAN on a slab", "program": "dft", "known_error": "In our r²SCAN tests on four faces of Fe and Ni, work functions were 0.25 to 1.0 eV too low, and Fe's mean surface energy matched measurement; other magnets' are untested."}, "notes": ["The slab was started in the crystal's magnetic order, and no other was tried at the face.", "The surface stress is rough: in our test on one face of a metal, it went from 0.8 to 1.9 N/m with the mesh and the thickness.", "The moments are sizes, for each element's outermost atoms, however deep those lie. Each is within a sphere whose radius is about 0.4 of its atom's shortest bond, so a change in that bond at the face changes the value by that alone.", "The cut leaves half of one plane on each side, and a face that ends in a whole plane can have very different values.", "The cut breaks 20.5 Sc–Fe (2.88 Å), 20.5 Ti–Fe (2.88 Å), 17.6 Fe–Fe (2.45 to 2.46 Å) and 5.9 Sc–Ti (3.01 Å) bonds per nm², for the two new faces together.", "The slab's two sides end in the same planes, but their atoms may lie differently, so its energy and stress are their means, and any pair of numbers has one for each.", "The slab is bare and stoichiometric. A learned potential (PET-OMat) chose its cut and starting positions, from which r²SCAN relaxed it, with its middle held. A reconstruction may have been missed, and no other thickness was tried.", "The remaining notes are on the crystal's structure and ground state.", "r²SCAN can give a metal moments that are too large, or that the real one lacks, and can choose the wrong order."], "values": {"mean_surface_energy_J_per_m2": 2.44, "work_function_eV": [3.72, 3.82], "mean_tensile_surface_stress_averaged_over_directions_N_per_m": 1.2, "outer_atoms_move_out_from_slab_middle_A": [{"Fe": -0.1}, {"Fe": -0.11}], "moment_within_spheres_of_topmost_atoms_μB": [{"Fe": 2.96, "Sc": 0.57, "Ti": 1.45}, {"Fe": 2.94, "Sc": 0.55, "Ti": 1.44}], "their_moment_within_spheres_in_the_crystal_μB": [{"Fe": 2.55, "Sc": 0.58, "Ti": 1.4}, {"Fe": 2.55, "Sc": 0.58, "Ti": 1.4}]}, "structure": {"cell": {"a": 6.947}, "sites": [["Sc", "4a", 0, 0, 0], ["Ti", "4c", 0.25, 0.25, 0.25], ["Fe", "16e", 0.6251, 0.6251, 0.6251]], "relaxed_in": "r²SCAN", "starting_structure": "a calculated one from the Alexandria database", "slab": {"atoms": 60, "thickness_A": 12.3, "surface_cell": {"a": 4.91, "b": 13.89, "gamma": 90.0}}}, "ground_state": {"method": "r²SCAN", "program": "dft", "energy_above_hull_meV_per_atom": 0, "magnetic_order": "ferrimagnetic"}, "notes_on_the_results": {"notes": ["Another cut of this face gives 2.43 J/m², as the mean of its two sides.", "Another cut of this face gives 2.42 J/m²."]}, "run_times": {"this_property": ["The learned potential PET-OMat, first guess at the structure, which DFT may not use (6 atoms): 12 s on 4 vCPUs (AMD EPYC).", "The learned potential PET-OMat, screening and relaxations of candidate slabs, 4 runs (at most 96 atoms): from 31 s (1 face) to 1.9 min (7 faces) on 16 vCPUs, summing to 3.7 min.", "r²SCAN relaxation in a fixed cell, 8 runs (spin-polarised, cell with vacuum): from 32 s (18 atoms, 64 k-points, 5 steps) to 8.7 min (60 atoms, 24 k-points, 5 steps) on 16 vCPUs, summing to 30 min.", "r²SCAN single point, 13 runs (spin-polarised): from 19 s (18 atoms, 121 k-points, cell with vacuum) to 7.5 min (36 atoms, 64 k-points, cell with vacuum) on 16 vCPUs, summing to 44 min.", "r²SCAN single point, 2 runs (6 atoms, spin-polarised): 3.3 min (2,057 k-points) and 3.5 min (2,299 k-points) on 4 vCPUs (Intel Xeon).", "Together these used 21 vCPU-hours.", "These runs were for 8 cuts of its faces together."]}}